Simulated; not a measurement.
{"formula": "Pd2PoO4", "space_group": "I4_1/a", "property": "orbital make-up of the electronic states", "method": {"name": "r²SCAN, with Löwdin's projections of the states", "program": "our DFT code", "known_error": "In our tests on 61 crystals, our DFT code and VASP agreed within 0.05 eV on a centre and 1 point on a share nine times in ten, but another choice of orbitals often changes a share by 10 to 60% of itself, and typically moves a centre by 0.1 eV, or by 0.3 for an early metal's d and 0.7 for a metal's p."}, "notes": ["Our DFT code projects the states on free atoms' orbitals, made orthogonal by Löwdin's method, and our own script averages over energy, so counts and shares are approximate.", "A shell's centre is the mean energy of the middle 80% of its filled states, over all its element's atoms, and its marks are the means around their 10% and 90% points. Its count includes its share of the bonds, so a formally empty shell has one too.", "What a shell has below the lowest energy that is counted, as in the 2s bands of N, O and F, is left out, so its count can be short.", "Energies are from the valence-band top, and states are counted down to −12 eV. A shell may have gaps between its marks, so its centre is a mean and needn't be a level. Weight in a distant band can pull a mark far out, and the centre too.", "The shares of the highest filled and the lowest empty state are means over any states that are degenerate with them. Those within 0.3 eV can differ, since a flatter band nearby can outweigh that state.", "The rest of the states lies in shells that aren't named, such as most elements' outer s, or in no orbital, as between the atoms. Most metals' empty p shells aren't projected on, so their neighbours' counts and shares take in part of that weight.", "These states are calculated without spin–orbit coupling, which would split Po 6p, and could mix or swap the make-up of the band edges.", "The remaining notes are on the crystal's structure and ground state.", "Nearly all the compounds of Po from which the hull is built are copies of like elements' compounds, so a missing competing phase is likelier than usual.", "The ground state's two gaps alone don't show whether spin–orbit coupling has inverted the bands.", "Without spin–orbit coupling, the gap in r²SCAN of a compound of Pb, Bi or Po can be far wider than the real one, as it is in PbTe and Bi₂Te₃."], "structure": {"origin_choice": 2, "cell": {"a": 5.878, "c": 9.888}, "sites": [["Pd", "8c", 0, 0, 0], ["Po", "4b", 0, 0.25, 0.625], ["O", "16f", 0.1594, 0.0617, 0.8203]], "relaxed_in": "r²SCAN", "starting_structure": "a guess, made by putting other elements into another crystal's structure, with its cell estimated from like compounds, by learned potentials and a fit to DFT's volumes"}, "values": {"filled_shells": {"Pd 4d": {"electrons_per_atom": 8.6, "centre_eV": -2.86, "lower_mark_eV": -6.3, "upper_mark_eV": -1.1}, "Po 6p": {"electrons_per_atom": 1.7, "centre_eV": -6.09, "lower_mark_eV": -7.9, "upper_mark_eV": -2.1}, "O 2p": {"electrons_per_atom": 4.8, "centre_eV": -4.92, "lower_mark_eV": -7.3, "upper_mark_eV": -1.9}}, "shares_within_0.3_eV_of_the_valence_band_top_percent": {"Pd 4d": 76, "O 2p": 15, "Po 6p": 1, "the rest": 7}, "shares_within_0.3_eV_of_the_conduction_band_bottom_percent": {"Pd 4d": 48, "O 2p": 21, "Po 6p": 16, "the rest": 15}, "shares_of_the_highest_filled_state_percent": {"Pd 4d": 77, "O 2p": 16, "the rest": 6}, "shares_of_the_lowest_empty_state_percent": {"Pd 4d": 58, "O 2p": 17, "Po 6p": 10, "the rest": 15}}, "ground_state": {"method": "r²SCAN", "program": "our DFT code", "energy_above_hull_meV_per_atom": 20, "magnetic_order": "none"}, "run_times": {"this_property": ["Our DFT code, r²SCAN single point with density of states (14 atoms, 6×6×6 k-mesh, 11×11×11 k-mesh for the density of states): 23 s on 16 vCPUs (Intel Xeon)."]}}